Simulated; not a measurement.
{"formula": "GdTa7O19", "space_group": "P-6c2", "property": "vacancy", "of": {"defect": "Gd vacancy", "charge": 0}, "method": {"name": "r²SCAN supercell, relaxed in a fixed cell", "program": "dft", "known_error": "In 25 pure metals the vacancy's energy was 0.3 eV from the measured one on average and up to 1.1 eV off, and five vacancies other than O's in compounds with a gap were 0.2 to 1.1 eV too low; no alloy or metallic compound was checked, and of magnetic compounds only two oxides, whose O vacancies were 0.3 and 0.9 eV too high."}, "notes": ["It is in a ferromagnetic supercell of 162 atoms that repeats every 10.8 Å.", "In the compound the chemical potential of Gd is at most its element's, and wherever it is lower, the vacancy costs less by as much.", "Only the neutral defect was calculated, though in a crystal with a gap a charged one may cost less.", "The values leave out spin–orbit coupling.", "The remaining notes are on the crystal's structure and ground state.", "In a wide-gap oxide of Ti, V, Nb, Ta, Mo or W, the gap in r²SCAN is typically 0 to 15% below the measured edge of absorption, by our tests.", "With spin–orbit coupling a gap in r²SCAN is usually too narrow, so it needn't be nearer the real one than the gap without.", "r²SCAN can choose the wrong magnetic order, or give one to a crystal that really has none."], "caution": "Some of these results are doubtful; see the notes after them.", "structure": {"cell": {"a": 6.219, "c": 19.933}, "sites": [["Gd", "2a", 0, 0, 0], ["Ta", "2c", "1/3", "2/3", 0], ["Ta", "12l", 0.0268, 0.3338, 0.1559], ["O", "4g", 0, 0, 0.1315], ["O", "4h", "1/3", "2/3", 0.1669], ["O", "6k", 0.044, 0.2899, 0.25], ["O", "12l", 0.0969, 0.3809, 0.0563], ["O", "12l", 0.4205, 0.0871, 0.6534]], "relaxed_in": "r²SCAN", "starting_structure": "a calculated one from the Materials Project"}, "values": {"formation_energy_with_its_atom_put_in_its_element_eV": 13.78, "the_same_with_no_atom_moved_eV": 15.79, "element_as": "ferromagnetic hcp Gd (space group P6_3/mmc)", "change_of_net_moment_muB": -8.0}, "ground_state": {"method": "r²SCAN", "program": "dft", "energy_above_hull_meV_per_atom": 0, "magnetic_order": "ferromagnetic", "kind_of_order_is_decided_in_this_method": false}, "notes_on_the_results": {"notes": ["Relaxing moves the nearest atoms: 8 O by between 0.17 Å inwards and 0.21 Å outwards. That counts only the distance from the site, and the whole move is up to 0.63 Å. The only distance that shortens by 0.4 Å or more, to under 3.6 Å, is O–O, from 2.53 to 1.33 Å. One further Ta atom moves by 0.6 Å.", "The crystal's gap in r²SCAN is 3.74 eV, and the vacancy leaves 1.0 empty states in it, about 1.4 eV above the valence band.", "Many real oxides, nitrides and halides trap a hole on one or two anions beside a cation's vacancy, and a functional without exact exchange tends to spread it. So such a vacancy's empty levels may lie much deeper in the gap, and nothing here shows that it is a shallow acceptor.", "A learned potential (PET-OMat) gave DFT its first guess, and found no other low minimum by pushing the atoms around this vacancy. Six further starting structures for DFT had a new bond between two of the vacancy's anions, or one anion moved into the empty site. One of the first kind gave the lowest form. Also relaxed: the same site from a starting structure with bonded anions, 1.03 eV higher (its largest move is O's 1.89 Å, its shortest new contact is O–O at 1.32 Å and its highest filled level lies about 0.5 eV above the valence band); the same site from its first guess, 1.04 eV higher (its largest move is O's 0.22 Å); the same site from a starting structure with bonded anions, 1.25 eV higher (its largest move is O's 1.17 Å and its shortest new contact is O–O at 1.47 Å); the same site from a starting structure with bonded anions, 1.67 eV higher; the same site from a starting structure with an anion in the empty site, 2.19 eV higher; the same site from a starting structure with an anion in the empty site, 2.36 eV higher.", "The remaining notes are on the crystal's structure and ground state.", "The magnetic order is undecided, since the lowest states are too close to rank with confidence.", "The ground state's band edges weren't searched for again with spin–orbit coupling, so its gap with that may be too wide."]}, "run_times": {"this_property": ["Choice of a supercell: 2 s on 16 vCPUs (AMD EPYC).", "The learned potential PET-OMat, relaxations of a supercell with a vacancy (161 atoms, 1 defect position): 3.3 min on 16 vCPUs (AMD EPYC).", "r²SCAN relaxation in a fixed cell, 8 runs (4 k-points, spin-polarised): from 2.2 min (162 atoms, 8 steps) to 11 min (161 atoms, 29 steps) on 16 vCPUs (AMD EPYC), summing to 44 min.", "r²SCAN single point, 4 runs (spin-polarised): from 39 s (54 atoms, 54 k-points) to 4.7 min (161 atoms, 18 k-points) on 16 vCPUs (AMD EPYC), summing to 7.3 min.", "r²SCAN single point (54 atoms, 12 k-points, spin-polarised): 50 s on 4 vCPUs (AMD EPYC).", "Together these used 15 vCPU-hours.", "Its runs, timed or not, include those on the perfect crystal, but not any shared ones behind its element's energy."]}}